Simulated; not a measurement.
{"formula": "K3NbO(HF2)F5", "space_group": "C2/c", "property": "lattice thermal conductivity", "of": {"temperature_K": 300}, "method": {"name": "harmonic phonons by finite displacements in r²SCAN", "program": "Our DFT code for the forces and phonopy 4.13 for the interpolation, with our own scripts for the force constants and sums", "known_error": "In our tests of r²SCAN, 11 of 136 crystals with a measured structure had an imaginary mode, and in 7 crystals whose lowest mode was at 20i to 73i cm⁻¹, VASP's lay within 9 cm⁻¹ of it."}, "notes": ["Wavevectors q are in the reciprocal axes of the conventional cell.", "The remaining notes are on the crystal's structure and ground state.", "In a wide-gap oxide of Ti, V, Nb, Ta, Mo or W, the gap in r²SCAN is typically 0 to 15% below the measured edge of absorption, by our tests."], "structure": {"cell": {"a": 8.86, "b": 13.758, "c": 6.832, "beta": 92.94}, "sites": [["K", "4e", 0, 0.1459, 0.25], ["K", "8f", 0.2224, 0.3965, 0.2183], ["Nb", "4e", 0, 0.6707, 0.25], ["O", "4e", 0, 0.5438, 0.25], ["H", "4a", 0, 0, 0], ["F", "4e", 0, 0.822, 0.25], ["F", "8f", 0.0341, 0.3128, 0.4691], ["F", "8f", 0.1267, 0.0111, 0.4994], ["F", "8f", 0.2166, 0.3114, 0.8133]], "relaxed_in": "r²SCAN", "starting_structure": "a calculated one from the Materials Project"}, "values": {"conductivity_W_per_m_K": null}, "ground_state": {"method": "r²SCAN", "program": "our DFT code", "energy_above_hull_meV_per_atom": 16, "magnetic_order": "none"}, "notes_on_the_results": {"notes": ["No conductivity was calculated, since the Boltzmann equation needs every phonon to be real.", "There are imaginary modes at 3 of the 6 wavevectors that were calculated. The lowest calculated mode is 47i cm⁻¹ at q = (1/2, 1/2, 0). It has 59% of its kinetic energy on F and 38% on K. F moves furthest. So the crystal would distort at 0 K, unless zero-point motion prevents it. Heat can make such a structure stable, which harmonic phonons can't show."]}, "run_times": {"this_property": ["Our DFT code, r²SCAN single point (26 atoms, 40 k-points): 28 s on 4 vCPUs (AMD EPYC).", "Our DFT code, r²SCAN single point, 191 runs: from 10 s (26 atoms, 40 k-points) to 43 s (52 atoms, 20 k-points) on 16 vCPUs, summing to 67 min.", "Our DFT code, r²SCAN DFPT permittivity and Born charges with their ground state (26 atoms, 24 k-points, further k-points of its own for the field's response): 15 s on 16 vCPUs (AMD EPYC).", "phonopy, phonon spectrum and thermal properties from given force constants (26 atoms): 8 s on 4 vCPUs (AMD EPYC).", "phonopy, phonon density of states from given force constants (26 atoms): 3 s on 4 vCPUs (AMD EPYC).", "Together these used 18 vCPU-hours."]}}